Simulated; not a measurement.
{"material": "amorphous ZrSiO₄", "defect": "N in place of O", "method": "These results are calculated by density functional theory, in the hybrid HSE06 unless a key names another functional. The film is modelled by 6 periodic cells, with no surface, which were chosen from 8 for a low energy, a wide gap and few dangling bonds. First the learned potential PET-MAD-S 1.6 quenched them from the melt at about 70 K/ps, with springs to keep hot anions from pairing. r²SCAN then aged each by keeping whichever of over 100 local disturbances lowered it, and r²SCAN+rVV10 relaxed it to zero stress. Plain r²SCAN then relaxed its atoms once more. Each site is a random O atom of a cell. The film only relaxes about the defect, and isn't melted or annealed with it, so an impurity that was there during growth may be bonded otherwise. Our plane-wave PAW DFT code relaxed each charge at fixed volume and spin, first in r²SCAN (500 eV) from distorted starts and from the neighbouring charges' structures, and then in HSE06 (450 eV) from the best of those, at Γ. Spin–orbit coupling and zero-point motion are left out. Charged cells have Kumagai and Oba's correction, and vertical levels that of Gake et al., both in our own code, with the film's dielectric constants from perturbation theory in r²SCAN, at Γ in one to three of its cells.", "known_error": "In our tests, mostly on vacancies, H and main-group guests in oxides and nitrides, a site's thermodynamic level in HSE06 moved by 0.05 eV in VASP at the same structures (root mean square), by 0.2 in a cell four times as large, and by 0.2 with 60% more starts, which moved a mean of six sites by 0.1. Most hardly moved, and a few by 1 eV or more. Those starts moved HSE06's vertical levels by 0.4 eV, and formation energies in both HSE06 and r²SCAN by 0.2, apart from two sites in Si₃N₄. Where we compared them, HSE06's gaps of such cells lay from about 1.5 eV under measured ones (SiO₂ and AlN) to about 1 over (Nb₂O₅), so whether a level near an edge is in a real film's gap isn't settled.", "check_against_measurements": "In HSE06, eleven vertical levels in amorphous oxides were 0.9 eV from measured absorption, photoemission and detrapping energies (root mean square), which misses our bar of 0.6, though an absorption also has the attraction that these leave out. The error in a change was 1.2 eV, against 2.1 for predicting none. HSE06's thermodynamic levels in two silicate glasses failed against redox potentials in melts: under 80% of pairs were in order, and changes were worse than predicting none. A melt compensates each charge and these cells don't, and the errors follow the defect's charge, by about 1 eV for each unit.", "definitions": "A level is the Fermi level at which two relaxed charges are equal in energy, whatever barrier lies between them. A vertical level keeps the atoms of its first charge, and has no attraction between electron and hole. Each method's edges are its own highest filled and lowest empty levels of the same cell with nothing added. They can be tail states, and they and the film's own traps can lie on the miscoordinated atoms that a fast quench leaves. U is the level at which a charge gains an electron less that at which it loses one. It is given only at sites where every carrier is on or beside the defect, so its mean needn't be the difference of the mean levels. A carrier counts as spread if under about half of it lies in a sphere of 15 atoms' volume. So small a cell can't hold a shallow, hydrogen-like state. A state with no unpaired electron is spin-restricted. Each method has its own state of each charge, which is the lowest that it found, except that one with a spread carrier has to be 0.7 eV lower to count, and one with a carrier trapped elsewhere 0.5 eV. Charges that weren't tried can be lower, as the film itself can trap further carriers. A bond is any contact within 0.45 Å of the covalent radii's sum that no third atom bridges at over 80°. Formation energies have the Fermi level at the method's own valence edge, and exchange atoms with N₂ molecules and O₂ molecules. They leave out what the glass itself gained, where undoing the defect shows a gain. An atom's spin or share is that in its Voronoi cell.", "charges_tried": ["+1", "0", "−1"], "site": "3 of 6", "place_angstrom": [9.02, -0.09, 9.77], "bonds_of_the_O_that_was_there_in_r2scan": "Zr at 2.01, Zr at 2.16, Zr at 2.17 Å", "the_host_cells_atoms_by_number_of_bonds_in_r2scan": {"O": {"2": 35, "3": 36, "4": 1}, "Si": {"4": 18}, "Zr": {"5": 2, "6": 12, "7": 4}}, "structure_before_relaxing_made_from_the_r2scan_host": {"lattice_angstrom": [[10.848, -0.002, -0.094], [0.002, 11.508, -0.171], [-0.094, -0.176, 11.243]], "positions_angstrom": {"O1": [0.78, 3.13, 5.16], "O2": [8.02, 4.83, 6.69], "O3": [3.99, 6.51, 6.01], "O4": [7.89, 0.67, 5.81], "O5": [2.69, 11.34, 8.39], "O6": [3.62, 6.67, 0.74], "O7": [9.21, 7.22, 9.17], "O8": [5.0, 9.96, 8.96], "O9": [8.06, 8.43, 2.76], "O10": [6.27, 6.5, 0.48], "O11": [8.39, 2.78, 8.98], "O12": [2.01, 3.77, 9.98], "O13": [9.93, 1.72, 6.6], "O14": [1.41, 6.09, 8.55], "O15": [4.26, 0.64, 5.85], "O16": [6.31, 8.15, 7.55], "O17": [3.59, 4.4, 3.79], "O18": [5.92, 10.49, 6.37], "O19": [2.33, 8.51, 7.72], "O20": [8.98, 3.4, 0.19], "O21": [10.34, 4.21, 2.33], "O22": [10.35, 4.62, 9.74], "O23": [9.97, 0.84, 4.06], "O24": [1.38, 7.99, 1.55], "O25": [10.65, 4.18, 7.25], "O26": [-0.04, 9.41, 8.21], "O27": [10.43, 7.43, 3.07], "O28": [1.72, 0.41, 10.93], "O29": [10.73, 1.99, 9.95], "O30": [5.35, 2.07, 4.16], "O31": [4.7, 7.31, 9.29], "O32": [9.02, 5.8, 1.0], "O33": [6.46, 0.85, 8.43], "O34": [1.26, 10.71, 3.89], "O35": [2.81, 1.86, 3.83], "O36": [6.04, 3.16, 10.44], "O37": [8.55, 5.71, 4.28], "O38": [10.49, 9.04, 5.04], "O39": [7.59, 8.79, 5.36], "O40": [4.85, 2.76, 1.59], "O41": [5.09, 6.25, 2.82], "O42": [9.86, 6.91, 6.44], "O43": [4.05, 2.05, 8.38], "O44": [5.1, 8.67, 1.5], "O45": [7.59, 5.12, 9.41], "O46": [1.25, 6.22, -0.11], "O47": [3.81, 4.74, 8.21], "O48": [2.45, 8.43, 10.49], "O49": [1.62, 5.68, 3.09], "O50": [8.16, 10.02, 7.68], "O51": [7.44, 3.96, 2.23], "O52": [3.29, 8.52, 3.32], "O53": [0.8, 0.64, 2.0], "O54": [7.84, 10.41, 0.95], "O55": [4.06, 1.56, -0.35], "O56": [8.59, 3.05, 4.76], "O57": [6.32, 4.44, 4.81], "O58": [9.15, 1.08, 1.29], "O59": [1.45, 2.14, 7.64], "O60": [3.57, 10.86, 1.86], "O61": [10.12, 10.1, 2.32], "O62": [6.59, 1.1, 0.5], "O63": [7.26, 12.07, 2.9], "O64": [7.05, 8.5, 10.0], "O65": [6.07, 3.52, 7.81], "O66": [5.33, 10.14, 3.67], "O67": [1.95, 2.95, 1.56], "O68": [1.73, 7.52, 5.07], "O69": [9.23, 8.39, 0.35], "O70": [3.9, 3.2, 6.08], "O71": [0.03, 9.95, 10.64], "Si72": [4.3, 9.6, 2.57], "Si73": [7.0, 9.33, 6.71], "Si74": [9.64, 3.15, 10.04], "Si75": [2.3, 7.48, 0.33], "Si76": [6.91, 3.65, 9.17], "Si77": [5.07, 7.05, 1.38], "Si78": [0.38, 2.84, 6.69], "Si79": [5.72, 8.52, 9.04], "Si80": [8.79, 9.31, 1.65], "Si81": [0.07, 11.42, 3.08], "Si82": [4.45, 3.42, 7.59], "Si83": [8.87, 4.24, 1.58], "Si84": [7.67, 0.48, 1.53], "Si85": [1.13, 5.06, 9.76], "Si86": [9.09, 1.59, 5.17], "Si87": [3.94, 2.0, 4.99], "Si88": [7.89, 4.5, 5.12], "Si89": [5.47, 2.21, 0.18], "Zr90": [10.52, 0.35, 11.28], "Zr91": [8.9, 7.65, 4.44], "Zr92": [1.15, 8.77, 3.56], "Zr93": [3.38, 6.45, 4.18], "Zr94": [7.85, 6.7, 10.78], "Zr95": [2.25, 1.83, 9.44], "Zr96": [9.21, 9.27, 9.5], "Zr97": [0.13, 6.18, 1.83], "Zr98": [3.42, 6.66, 7.9], "Zr99": [1.64, 3.61, 3.38], "Zr100": [9.36, 5.58, 7.84], "Zr101": [8.28, 0.62, 8.04], "Zr102": [1.72, 9.8, 9.26], "Zr103": [4.66, 0.03, 7.9], "Zr104": [5.54, 4.06, 3.07], "Zr105": [2.9, 1.21, 1.49], "Zr106": [0.54, 8.17, 6.65], "Zr107": [6.13, 11.68, 4.51], "N108": [9.02, -0.09, 9.77]}}, "gap_in_hse06_ev": 5.61, "gap_in_r2scan_ev": 4.39, "levels": [{"charges": "+1/0", "above_valence_edge_in_hse06_ev": 2.16, "below_conduction_edge_in_hse06_ev": 3.45, "above_valence_edge_in_r2scan_ev": 1.27}, {"charges": "0/−1", "above_valence_edge_in_hse06_ev": 1.91, "below_conduction_edge_in_hse06_ev": 3.7, "above_valence_edge_in_r2scan_ev": 1.12}, {"charges": "+1/−1", "above_valence_edge_in_hse06_ev": 2.04, "below_conduction_edge_in_hse06_ev": 3.57, "above_valence_edge_in_r2scan_ev": 1.2}], "vertical_levels": [{"from_charge": "0", "to_charge": "+1", "above_valence_edge_in_hse06_ev": -0.11, "below_conduction_edge_in_hse06_ev": 5.72, "notes_on_hse06": ["Here it lies within the valence band."]}, {"from_charge": "0", "to_charge": "−1", "above_valence_edge_in_hse06_ev": 3.29, "below_conduction_edge_in_hse06_ev": 2.32}, {"from_charge": "−1", "to_charge": "0", "above_valence_edge_in_hse06_ev": 0.61, "below_conduction_edge_in_hse06_ev": 5.0}], "u_by_charge_in_hse06_ev": {"0": -0.25}, "states_in_hse06": [{"charge": "+1", "unpaired_electrons": 0, "carriers": "on or beside the defect", "lowest_of_the_charges_tried_at_fermi_levels": "below 2.04 eV", "formation_energy_in_hse06_ev": 3.35, "formation_energy_in_r2scan_ev": 4.16, "correction_included_in_hse06_ev": 0.1, "bonds_of_the_added_N": "O at 1.39, Zr at 1.94, Zr at 2.13 Å", "new_bonds_between_anions": ["O71–N108 at 1.39 Å"], "other_minima": [{"uncorrected_energy_over_this_in_hse06_ev": 0.79, "unpaired_electrons": 2}], "unpaired_electrons_tried_in_either_method": [0, 2], "starts": {"HSE06": 2, "r²SCAN": 14}, "largest_force_ev_per_angstrom": 0.021, "relaxed_positions_of_atoms_that_moved_over_0.15_angstrom": {"O3": [4.05, 6.41, 5.89], "O5": [2.66, 11.49, 8.36], "O7": [9.05, 7.27, 9.11], "O8": [4.62, 9.89, 8.96], "O16": [6.13, 8.21, 7.57], "O19": [2.47, 8.47, 7.5], "O20": [9.34, 3.31, 0.19], "O26": [0.18, 9.26, 8.48], "O28": [1.71, 0.61, 11.05], "O29": [10.85, 2.13, 9.81], "O31": [4.54, 7.32, 9.29], "O33": [6.45, 0.74, 8.61], "O34": [1.25, 10.61, 4.06], "O48": [2.28, 8.65, 10.64], "O51": [7.41, 3.92, 2.05], "O53": [0.88, 0.46, 2.15], "O58": [9.15, 1.18, 1.53], "O59": [1.51, 2.31, 7.6], "O61": [10.13, 10.01, 2.45], "O64": [6.89, 8.56, 10.0], "O67": [1.53, 2.74, 1.55], "O71": [-0.75, 10.97, 10.57], "Si74": [9.72, 3.24, 9.88], "Si79": [5.55, 8.54, 9.07], "Si81": [0.08, 11.32, 3.21], "Zr90": [10.72, 1.27, 11.77], "Zr98": [3.49, 6.58, 7.77], "Zr102": [2.18, 9.7, 9.0], "N108": [9.22, -0.04, 9.69]}}, {"charge": "0", "unpaired_electrons": 1, "carriers": "on or beside the defect", "formation_energy_in_hse06_ev": 5.51, "formation_energy_in_r2scan_ev": 5.43, "bonds_of_the_added_N": "Zr at 2.10, Zr at 2.20, Zr at 2.21 Å", "atoms_with_most_spin": [{"atom": "N108", "spin": 0.85}], "unpaired_electrons_tried_in_either_method": [1], "starts": {"HSE06": 1, "r²SCAN": 12}, "largest_force_ev_per_angstrom": 0.034, "relaxed_positions_of_atoms_that_moved_over_0.15_angstrom": {"O71": [0.06, 10.01, 10.49]}}, {"charge": "−1", "unpaired_electrons": 0, "lowest_of_the_charges_tried_at_fermi_levels": "above 2.04 eV", "formation_energy_in_hse06_ev": 7.42, "formation_energy_in_r2scan_ev": 6.55, "correction_included_in_hse06_ev": 0.14, "bonds_of_the_added_N": "Zr at 1.97, Zr at 2.05, Zr at 2.09 Å", "unpaired_electrons_tried_in_either_method": [0], "starts": {"HSE06": 1, "r²SCAN": 7}, "largest_force_ev_per_angstrom": 0.033, "relaxed_positions_of_atoms_that_moved_over_0.15_angstrom": {"O40": [4.91, 2.9, 1.58], "O54": [7.63, 10.39, 1.12]}}]}